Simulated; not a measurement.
{"property": "core-level binding energies and their shifts (XPS)", "surface": "hydroxylated monoclinic HfO₂(-111), with 2.3 terminal OH, 2.3 bridging OH and 2.3 H₂O per nm²", "species": "aniline (aniline), adsorbed whole. Its N is bonded to 1 Hf of the surface. It donates 1 hydrogen bond.", "structure_from": "r²SCAN+rVV10 in our DFT code relaxed it, after a search with a learned potential. It's the lowest structure found in which the adsorbate stays whole, and its reactions, which may lead lower, weren't searched for. In that functional it lies at -1.34 eV from the clean slab and the free adsorbate.", "series": ["Core levels after adsorption of aniline on monoclinic HfO₂(-111), changing how the surface is ended"], "slab": "The slab was cut from the bulk crystal, with 3 trilayers, of which the lowest is held. Water was partly split on it, at places that were sought with the learned potential PET-MAD and ranked in r²SCAN+rVV10. Its back has the same ending, which is held too. Here its cell has 31 H, 84 O, 36 Hf, N and 6 C in all, on 1.31 nm², which makes 0.76 of the added species per nm².", "definition": "A binding energy is the energy that takes one electron out of that atom's core shell, with the other electrons relaxed and the nuclei held, as in the main line of an X-ray photoelectron spectrum (XPS). It counts from the clean face's vacuum level, with the substrate's own lines held where they are on the clean face, as spectra are aligned in practice. A measured spectrum counts from the sample's Fermi level, and so lies several eV lower, so it's the distances between the lines here, the substrate's included, that compare with one. A shift is this line less the other, so that a positive one is a higher binding energy. Its initial-state part is the change in the depth of the shell's Kohn–Sham level without a hole, and its final-state part is the rest, which is negative where the hole is better screened. Satellites, multiplets and vibrations are left out.", "method": "Plane-wave PAW DFT in VASP 6.6.1, in r²SCAN, HSE06 and PBEsol, all on that one structure, with a cutoff of 450 eV, real-space projectors, Gaussian smearing of 0.05 eV, the Γ point, and the Coulomb kernel cut off across the vacuum. The PAW files are H, O, Hf_sv_GW, N_GW and C. Each energy is the difference of two self-consistent total energies, with and without the hole (ΔSCF). The hole is spherical and has no spin, and the rest of the core is frozen. The runs have no spin. The electron leaves the slab. Our own classical correction turns the thin slab, with a hole in every cell, into a thick solid with one hole. It treats the hole as a charge in a layered dielectric (after Komsa and Pasquarello, Phys. Rev. Lett. 110, 095505, 2013), whose permittivity is the slab's own answer to a field in r²SCAN. With a hole the bands' fillings are held, with few or no empty bands, so VASP's warnings of too few bands and of their order are expected. The energy is minimised until a step gains under 3 meV, or for at most 16 steps (twice, if those still gain over 30), in PBEsol from the ground state's orbitals, and then in each other functional from the last one's. That aims at the state which grows out of the ground state, though where the hole pulls an empty level down, electrons can drift into it. Charges are Bader's, from critic2, and count the hole's own. They're only a rough guide to a shift, since a hole makes its atom's basin swell, and the border between two atoms of one element moves easily. So a species' gain of Bader electrons overstates what the hole draws from the slab, most of all where its atom is bonded to the surface. A bond here is a distance within about 0.4 Å of the sum of two covalent radii.", "scale": "The calculation gives only differences, so each functional is made to match one measured line of each element, which no shift depends on: N 1s at 405.52 eV in NH3 gas (as given by Jana and Herbert, 2023); C 1s at 290.84 eV in CH4 gas (as given by Wang and Chong, 2025); Hf 4f7/2 at 14.2 eV from the Fermi level in hafnium (as given by the X-Ray Data Booklet), with HSE06 made to match r²SCAN on HfCl4 gas instead; O 1s at 539.9 eV in H2O gas (as given by Ozaki et al., 2016). ", "known_errors": "Our lab check was on OH, water and small molecules on oxides, half of them on TiO₂. r²SCAN missed 14 measured shifts between two lines of one element in one sample by 0.30 eV on average, or 11% of their mean size (HSE06 by 0.31 eV and PBEsol by 0.29 eV), and by 1.1 at most, and had the right sign in 14 of the 14 of 0.2 eV or more. It missed 4 distances between lines of unlike elements by 0.34 eV on average, or 0.16% (HSE06 by 0.26 eV and PBEsol by 0.53 eV), and by 0.5 at most. That met our own marks. It had no case like this one, with such a species on this sort of substrate, so these values' errors may be larger. A transition metal's own line in a compound is less sure: r²SCAN missed 6 measured shifts of Ti, Cr, Fe and Co between gases by 0.45 eV on average, or 18% (HSE06 by 0.30 eV). The scale of Hf is set in a metallic crystal, and carries over to other materials less well. On such scales r²SCAN's binding energies of gases were off from measurements by -0.1 to +0.1 eV for Sn, -1.2 to -0.3 eV for Ti, -1.1 to -0.3 eV for Cr, +0.3 to +0.4 eV for Fe and +0.2 to +0.9 eV for Co (at most 0.3%), and no other element was tested. A distance between such a line and another element's has that error too, and shifts between like compounds should be surer. On the molecules by which we chose the PAW files, r²SCAN's shifts differed on average from those of all-electron PySCF, whose whole core relaxes, by 0.04 eV for N (1%; 8 molecules; 0.02 eV in the final-state part alone), 0.05 eV for C (1%; 10 molecules; 0.03 eV in the final-state part alone), 0.04 eV for Hf (2%; 3 molecules; 0.25 eV in the final-state part alone) and 0.03 eV for O (2%; 8 molecules; 0.05 eV in the final-state part alone). In tests on a few insulators and semiconductors, a line moved by 0.03 eV on average and 0.16 at most with the holes twice as far apart, at the same coverage (21 holes, in PBEsol); by 0.03 eV on average and 0.10 at most with a thicker slab (9 holes, in PBEsol); by 0.01 eV on average and 0.08 at most with a finer k-mesh (15 holes, in PBEsol); by 0.03 eV on average and 0.13 at most with a cutoff of 600 eV and exact projectors (9 holes, in r²SCAN). Between our thin slabs of one compound, the distance of the substrate's own lines from each other varies by up to about 0.4 eV (0.7 in SrTiO₃). No shift of a surface species from a free molecule was checked against measurements, and such a one also has the error of the face's vacuum level. The lines are for this coverage, and include the field of the species in the other cells. In three PBEsol tests outside metals, a quarter of the coverage moved a line by 0.14 to 0.37 eV, or 14 to 27% of the species' change to the vacuum level. A line also depends on its structure: bonds 0.02 Å shorter moved one molecule's Hf 4f by 0.22 eV.", "substrate": {"about": "Its own lines are of a hole on one atom near the clean slab's middle, which is only 5 Å under its outermost atoms, moved by their initial-state shifts to the mean of that element's atoms there.", "binding_energy_eV": {"Hf 4f7/2": {"r²SCAN": 20.85, "HSE06": 20.83, "PBEsol": 20.5}, "O 1s": {"r²SCAN": 534.74, "HSE06": 534.72, "PBEsol": 534.89}}, "standard_deviation_of_those_atoms'_levels_in_r²SCAN_eV": {"Hf": 0.04, "O": 0.27}, "electronic_permittivity_in_the_slab's_middle_in_r²SCAN": 4.5, "change_of_the_vacuum_level_from_the_clean_face's_in_r²SCAN_eV": -0.45}, "lines": [{"line": "N 1s", "atom": "N1", "which_is": "N in aniline, bonded to 2 H and C, and to Hf of the surface", "atoms_like_it_with_itself": 1, "bond_lengths_ang": {"H": [1.01, 1.02], "C": [1.42], "surface Hf": [2.46]}, "hydrogen_bonds": ["donated to O, 2.15 Å from the H"], "height_over_the_clean_face's_outermost_heavy_atom_ang": 0.5, "binding_energy_eV": {"r²SCAN": 405.0, "HSE06": 405.07, "PBEsol": 404.97}, "shifts": [{"from": "free aniline's N bonded to 2 H and C", "eV": {"r²SCAN": -0.28, "HSE06": -0.2, "PBEsol": -0.34}, "initial-state_part_in_r²SCAN_eV": 1.1, "final-state_part_in_r²SCAN_eV": -1.38}], "in_r²SCAN": {"bader_charge_without_and_with_the_hole_e": [-1.32, -1.31], "species'_gain_of_bader_electrons_with_the_hole": 0.16, "correction_for_the_hole's_images_already_included_eV": 2.79}}, {"line": "C 1s", "atom": "C2", "which_is": "C in aniline, bonded to 2 C and N", "atoms_like_it_with_itself": 1, "bond_lengths_ang": {"C": [1.39, 1.39], "N": [1.42]}, "height_over_the_clean_face's_outermost_heavy_atom_ang": 1.3, "binding_energy_eV": {"r²SCAN": 291.02, "HSE06": 291.11, "PBEsol": 291.04}, "shifts": [{"from": "free aniline's C bonded to N and 2 C", "eV": {"r²SCAN": -0.31, "HSE06": -0.3, "PBEsol": -0.36}, "initial-state_part_in_r²SCAN_eV": 0.83, "final-state_part_in_r²SCAN_eV": -1.14}], "in_r²SCAN": {"bader_charge_without_and_with_the_hole_e": [0.28, -0.87], "species'_gain_of_bader_electrons_with_the_hole": 0.11, "correction_for_the_hole's_images_already_included_eV": 2.93}}, {"line": "C 1s", "atom": "C3", "which_is": "C in aniline, bonded to H and 2 C", "atoms_like_it_with_itself": 5, "bond_lengths_ang": {"H": [1.09], "C": [1.39, 1.39]}, "height_over_the_clean_face's_outermost_heavy_atom_ang": 2.0, "binding_energy_eV": {"r²SCAN": 289.85, "HSE06": 289.92, "PBEsol": 289.88}, "shifts": [{"from": "free aniline's C bonded to H and 2 C (the one at 289.86 eV in r²SCAN, 1.39 and 1.40 Å from its heavy neighbours)", "eV": {"r²SCAN": -0.02, "HSE06": 0.01, "PBEsol": -0.08}, "initial-state_part_in_r²SCAN_eV": 0.96, "final-state_part_in_r²SCAN_eV": -0.98}], "in_r²SCAN": {"bader_charge_without_and_with_the_hole_e": [-0.01, -1.26], "species'_gain_of_bader_electrons_with_the_hole": 0.11, "range_of_the_like_atoms'_initial-state_shifts_from_this_one_eV": [-0.16, 0.03], "correction_for_the_hole's_images_already_included_eV": 2.96}}, {"line": "Hf 4f7/2", "atom": "Hf4", "which_is": "surface Hf bonded to 6 O, and to N of the species", "atoms_like_it_with_itself": 1, "bond_lengths_ang": {"O": [2.05, 2.05, 2.13, 2.15, 2.21, 2.24], "species N": [2.46]}, "height_over_the_clean_face's_outermost_heavy_atom_ang": -2.0, "binding_energy_eV": {"r²SCAN": 21.03, "HSE06": 21.03, "PBEsol": 20.67}, "shifts": [{"from": "the substrate's own line", "eV": {"r²SCAN": 0.18, "HSE06": 0.2, "PBEsol": 0.17}, "initial-state_part_in_r²SCAN_eV": 0.15, "final-state_part_in_r²SCAN_eV": 0.03}], "in_r²SCAN": {"bader_charge_without_and_with_the_hole_e": [2.65, 2.78], "correction_for_the_hole's_images_already_included_eV": 2.46}}], "agreement_of_the_functionals": {"shifts_whose_sign_they_agree_on": 3, "shifts_whose_sign_they_disagree_on": 0, "other_shifts_within_0.1_eV_of_zero_in_one_or_more": 1, "their_mean_span": "0.08 eV, or 41% of the shifts' mean size"}, "clean_face's_top_atoms'_binding_energies_in_r²SCAN_eV": ["Hf bonded to 6 O, 2.1 Å deep: 21.13", "Hf bonded to 7 O, 2.6 Å deep: 21.05"], "structure": {"about": "In Å, with z along the outward normal. The atoms with lines are numbered, and the rest of the species and the slab's nearest atoms follow.", "cell_ang": [[11.87, 0.0, 0.0], [-4.945, 11.033, 0.0], [0.0, 0.0, 25.0]], "atoms": ["N1 0.00 0.00 0.00", "C2 -1.13 -0.27 0.82", "C3 -1.22 -1.48 1.51", "Hf4 0.07 -0.38 -2.43", "C -2.16 0.67 0.92", "C -3.26 0.39 1.71", "C -3.36 -0.82 2.40", "C -2.33 -1.75 2.29", "H 0.81 -0.51 0.33", "H 0.21 1.00 0.00", "H -2.08 1.60 0.37", "H -4.05 1.13 1.79", "H -4.23 -1.03 3.01", "H -2.40 -2.69 2.82", "H -0.42 -2.21 1.43", "O 1.10 -1.26 -3.97", "O 1.35 1.20 -2.70", "O -1.67 -0.34 -3.66", "H 2.41 -0.55 -1.09", "O -0.88 -2.29 -2.14", "O 0.92 2.97 -0.46", "H 1.79 2.45 -0.47", "O -1.05 1.49 -2.03", "O 1.87 -1.27 -1.47", "H -2.57 -2.26 -0.21", "H -3.36 3.23 -1.06", "H 0.68 -3.46 -0.45", "H -4.99 0.14 -0.34", "O -3.86 2.48 -1.44", "O 0.27 -4.34 -0.47", "O 3.02 1.49 -0.77", "H 1.17 3.89 -0.30", "H -4.60 -1.36 -0.46", "O -5.39 -0.73 -0.49", "O -3.32 -2.30 -0.82", "Hf 0.22 3.03 -2.69", "Hf 2.84 -2.20 -3.13", "Hf -2.92 -1.93 -2.84", "Hf -2.78 1.50 -3.12"]}, "run_times": ["the ground state of a slab in VASP, in PBEsol and then r²SCAN and then HSE06, with its answer to a field (158 atoms): 3,445 s on 16 vCPUs (Intel Xeon).", "a core hole of a slab in VASP, in PBEsol and then r²SCAN and then HSE06, 4 runs (158 atoms): 2,134 to 4,848 s each on 16 vCPUs (AMD EPYC, Intel Xeon)."]}